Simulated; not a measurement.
{"title": "The binding of Mn–Ru pairs in Cu", "host": {"structure": "face-centred cubic", "space_group": "Fm-3m (225)", "sites_in_the_supercell": 108, "its_shortest_side_Å": 10.7}, "method": "Plane-wave PAW DFT in VASP 6.6.1, at 0 K and with no zero-point energy, in one periodic supercell of the ideal crystal. The learned potential PET-MAD proposed starts, and r²SCAN relaxed them. PBEsol and RPBE are single points on those structures, scaled to each one's own volume, and might themselves prefer others. All three share r²SCAN's corrections for a denser k-mesh and for elastic images. Relaxations were at a fixed lattice, at 420 eV on a 2×2×2 shifted mesh. The pairs' began shaken, and any symmetry that they nearly ended with was then made exact. The guests' values are from final single points at 500 eV, on a 4×4×4 shifted mesh, with Gaussian smearing of 0.2 eV extrapolated to none. The denser mesh is 6×6×6 shifted, with r²SCAN's density held, so VASP warns of its stress and forces, which aren't used. The potential relaxed 16 placings of the pair, and r²SCAN 3 of those: the nearest few, and the potential's lowest. So a lower form, or a bound one further apart, can have been missed. Alone, Mn and Ru were relaxed with spin. The pairs were relaxed with spin, from one set of starting moments. A run with spin began with a few cycles of PBEsol+U, which aren't meant to converge, so that its moments started full. No value has a U.", "definitions": "A binding energy is the total energy of the two lone guests' cells, less that of the pair's cell and the perfect one, so it's positive where they attract. It's corrected for each cell's elastic energy with its periodic images, by point dipoles in an anisotropic continuum, from r²SCAN's stresses and stiffness in all three methods. Each guest is on the site that r²SCAN found lowest for it alone, of those listed as tried, and may shift in a pair. Only the lowest place of each sort is given, and another, such as a second kind of void, can lie within 0.03 eV. The host lacks only the atoms that the guests replace. No further vacancy, antisite or third guest takes part, and nothing precipitates, though any of those may lie far lower. Spins are collinear, with no spin–orbit coupling. A relaxation volume is that by which the free crystal would swell, and a moment is that in the atom's own sphere. A guest's neighbours are the host's atoms up to 0.35 Å beyond its nearest. A lone guest's offset of under 0.1 Å from its site may only be left from a shaken start.", "lab_check": "Pairs of two substitutional guests narrowly missed one of our marks against measurements. For five first-neighbour pairs of In in Cu and Ag, measured by perturbed angular correlation (tabulated by Baumvol et al., Phys. Rev. B 22, 5115), r²SCAN's mean error is 0.032 eV, or 29% of their mean binding, where the mark was 30%. But its mean error in their differences is 78% of the mean difference, where the mark was 70%. The sign is right in those five, and in five of six others of In in Ag (measured by Sternik and Królas). The sixth, In–Mn, attracts in the lab, while r²SCAN finds next to no binding. No other host, and no non-metal guest, was checked.", "known_errors": "The cell's size is probably the largest error. Going from 108 to 256 atoms moved r²SCAN's binding energy of the closest pair by 0.004 eV (2%) for Al–Al in Cu and 0.005 (10%) for Cu–Cu in Al, but by 0.08 (48%) for Ti–O in Al, whose greatest fell by 0.06 (60%). So one of under about 0.1 eV may be the cell's, even where the methods agree. Relaxing at the coarser settings can leave 0.02 eV, which is 20% of a weak binding of 0.1 eV. In five cases, denser meshes moved r²SCAN's by up to 0.024 eV (at most 14% of a case's largest), and the other two methods', with the shared correction, by up to 0.04 (at most 42%). In two, a higher cutoff with harder datasets moved them by up to 0.008 eV (5%). Those tests moved a lone guest's relaxation volume by up to 1.3 Å³ (20%). A harder search with the same potential, from another seed, found no lower pair in 6 of 6 cases. All these tests were in Al or Cu, but for one of the self-consistent mesh in Mo. Halving the smearing moves a binding energy by 0.005 eV on average (5% of a weak one), and by up to 0.025. No second code has repeated these values.", "host's_volume_per_atom_Å³": {"r²SCAN": 11.39, "PBEsol": 11.31, "RPBE": 12.41}, "lone_guests_in_r²SCAN": {"Mn": {"site": "in place of Cu", "neighbours_Å": "12 Cu at 2.56", "off_its_site_Å": 0.0, "Bader_charge": 0.72, "moment_μB": 3.93, "relaxation_volume_Å³": 3.6, "principal_elastic_dipoles_eV": [3.7, 3.7, 3.7]}, "Ru": {"site": "in place of Cu", "neighbours_Å": "12 Cu at 2.56", "off_its_site_Å": 0.0, "Bader_charge": -0.26, "moment_μB": 0.0, "relaxation_volume_Å³": 3.2, "principal_elastic_dipoles_eV": [3.3, 3.3, 3.3]}}, "pairs": [{"distance_Å": 2.5, "binding_energy_eV": {"r²SCAN": 0.209, "PBEsol": 0.281, "RPBE": 0.246}, "of_which_the_corrections_eV": {"for_images": 0.004, "to_the_densest_mesh": -0.006}, "r²SCAN": {"their_sites'_distance_Å": 2.53, "shared_neighbours": 4, "change_in_relaxation_volume_Å³": -0.4, "host's_largest_move_Å": 0.07, "Mn": {"neighbours_Å": "6 Cu at 2.56, 1 Cu at 2.57, 4 Cu at 2.58", "off_its_site_Å": 0.01, "Bader_charge": 0.71, "moment_μB": 3.8}, "Ru": {"neighbours_Å": "6 Cu at 2.56, 1 Cu at 2.57, 4 Cu at 2.58", "off_its_site_Å": 0.01, "Bader_charge": -0.34, "moment_μB": -0.02}}}, {"distance_Å": 3.57, "binding_energy_eV": {"r²SCAN": 0.051, "PBEsol": 0.043, "RPBE": 0.052}, "of_which_the_corrections_eV": {"for_images": 0.004, "to_the_densest_mesh": -0.008}, "r²SCAN": {"their_sites'_distance_Å": 3.57, "shared_neighbours": 4, "change_in_relaxation_volume_Å³": 0.0, "host's_largest_move_Å": 0.05, "Mn": {"neighbours_Å": "8 Cu at 2.56, 4 Cu at 2.57", "off_its_site_Å": 0.0, "Bader_charge": 0.74, "moment_μB": 3.94}, "Ru": {"neighbours_Å": "12 Cu at 2.56", "off_its_site_Å": 0.0, "Bader_charge": -0.26, "moment_μB": 0.12}}}, {"distance_Å": 4.39, "binding_energy_eV": {"r²SCAN": 0.041, "PBEsol": 0.043, "RPBE": 0.049}, "of_which_the_corrections_eV": {"for_images": 0.005, "to_the_densest_mesh": -0.004}, "r²SCAN": {"their_sites'_distance_Å": 4.37, "shared_neighbours": 2, "change_in_relaxation_volume_Å³": -0.1, "host's_largest_move_Å": 0.04, "Mn": {"neighbours_Å": "4 Cu at 2.55, 7 Cu at 2.56, 1 Cu at 2.57", "off_its_site_Å": 0.01, "Bader_charge": 0.72, "moment_μB": 3.93}, "Ru": {"neighbours_Å": "5 Cu at 2.55, 7 Cu at 2.56", "off_its_site_Å": 0.01, "Bader_charge": -0.26, "moment_μB": 0.19}}}], "greatest_binding_energy_of_these_eV": {"r²SCAN": 0.209, "PBEsol": 0.281, "RPBE": 0.246}, "the_methods'_agreement": {"the_closest_form": "attracts in r²SCAN, PBEsol and RPBE", "each_method's_lowest_form": "attracts in r²SCAN, PBEsol and RPBE", "methods_that_prefer_another_form_than_r²SCAN's_by_over_0.02_eV": "none"}, "pairing_constant": {"about": "The number of pairs over the product of the lone guests' numbers, all three counted per host atom, in a dilute solution at equilibrium. It's summed over the listed forms that bind, each by its number of orientations, and has no vibrational or magnetic entropy, so it's good only to an order of magnitude at best. It's less sure where a lone guest rattles on its site, as F does in Cu, whose 24 orientations could as well count as one. The guests may not move fast enough to reach it.", "log10_at_100_°C": {"r²SCAN": 3.9, "PBEsol": 4.9, "RPBE": 4.4}, "log10_at_400_°C": {"r²SCAN": 2.7, "PBEsol": 3.2, "RPBE": 3.0}}, "atoms_near_r²SCAN's_lowest_pair_Å": "Mn 0.00 0.00 0.00; Ru 1.77 -1.77 0.00; Cu 3.59 0.03 0.00; Cu -0.03 -3.59 0.00; Cu 1.80 1.82 0.00; Cu -1.82 -1.80 0.00; Cu 1.78 -3.59 1.81; Cu 1.78 -3.59 -1.81; Cu 3.59 -1.78 1.81; Cu 3.59 -1.78 -1.81; Cu -1.82 0.01 1.81; Cu -0.01 1.82 1.81; Cu -1.82 0.01 -1.81; Cu -0.01 1.82 -1.81; Cu -1.82 1.82 0.00; Cu 3.59 -3.59 0.00; Cu 1.80 0.04 1.84; Cu 1.80 0.04 -1.84; Cu -0.04 -1.80 1.84; Cu -0.04 -1.80 -1.84", "run_times": ["a reference's energy against its size, by r²SCAN in VASP (1 atoms): 138 s on 32 vCPUs (AMD EPYC).", "a reference's energy against its size, by PBEsol in VASP (1 atoms): 50 s on 32 vCPUs (AMD EPYC).", "a reference's energy against its size, by RPBE in VASP (1 atoms): 55 s on 32 vCPUs (AMD EPYC).", "a relaxation by r²SCAN at the quick settings, in VASP, 6 runs (108 atoms): 539 to 3,948 s each on 32 vCPUs (AMD EPYC, Intel Xeon).", "the strained host, for its stiffness, by r²SCAN in VASP, 6 runs (1 atoms): 391 to 592 s each on 32 vCPUs (AMD EPYC).", "tests of the perfect cell for a distortion and a moment, by r²SCAN in VASP (108 atoms): 4,659 s on 32 vCPUs (AMD EPYC).", "a single point by r²SCAN at the final settings, and on a denser mesh with its density held, in VASP, 6 runs (108 atoms): 1,331 to 25,050 s each on 32 vCPUs (AMD EPYC).", "a search with the learned potential PET-MAD, 3 runs: 29 to 70 s each on 8 vCPUs (AMD EPYC, Intel Xeon).", "a single point by PBEsol at the final settings, in VASP, 6 runs (108 atoms): 366 to 7,628 s each on 32 vCPUs (AMD EPYC, Intel Xeon).", "a single point by RPBE at the final settings, in VASP, 6 runs (108 atoms): 449 to 9,461 s each on 32 vCPUs (AMD EPYC)."]}